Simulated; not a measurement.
{"formula": "Mg2TiO4", "space_group": "P4_122", "property": "core-level binding energy in X-ray photoemission", "of": {"line": "Mg 2p3/2"}, "method": {"name": "HSE06 without the valence electrons' spin–orbit coupling, with a core electron taken out of one atom in a supercell of 56 atoms, and the valence electrons relaxed (ΔSCF)", "program": "dft", "known_error": "In our tests without moments, this calculation in HSE06 missed 25 measured lines of B to Ti by 0.45 eV on average, mostly on the low side."}, "notes": ["The hole leaves the supercell charged. The DFT code adds 0.65 eV for its periodic images, with the electrons' permittivity of 3.8 to 3.9 that it gives in r²SCAN.", "Counted from the valence band's top, an energy tells as much of that top as of the atom's charge, and a spectrum that is counted from the Fermi level would lie higher.", "The sites of Mg are numbered as the structure lists them, and a value without a site is the mean over its atoms.", "The energies are the calculation's own, with no measured line to set their scale. In the supercell, the DFT code's search for a lower state of the electrons was off. Satellites, vibrations and surfaces are left out.", "The remaining notes are on the crystal's structure and ground state.", "In a wide-gap oxide of Ti, V, Nb, Ta, Mo or W, the gap in r²SCAN is typically 0 to 15% below the measured edge of absorption, by our tests."], "values": {"binding_energy_from_the_valence_band_top_eV": 46.44, "binding_energy_from_the_valence_band_top_by_site_eV": {"Mg1": 46.25, "Mg2": 46.64}, "counted_from": "the valence band's top"}, "structure": {"cell": {"a": 5.978, "c": 8.395}, "sites": [["Mg", "4a", 0, 0.2484, 0], ["Mg", "4c", 0.2521, 0.2521, 0.375], ["Ti", "4b", 0.5, 0.2365, 0], ["O", "8d", 0.0265, 0.2627, 0.7523], ["O", "8d", 0.2607, 0.4831, 0.9834]], "relaxed_in": "r²SCAN", "starting_structure": "a calculated one from the Materials Cloud three-dimensional crystals database, as copied in the data set Massive Atomic Diversity"}, "ground_state": {"method": "r²SCAN", "program": "dft", "energy_above_hull_meV_per_atom": 5, "magnetic_order": "none"}, "notes_on_the_results": {"notes": ["The same calculation in plain r²SCAN gives a mean of 48.52 eV. Part of that difference is the core's own, and alike in all of the element's crystals."]}, "run_times": {"this_property": ["HSE06 single point (28 atoms, 18 k-points): 77 s on 16 vCPUs (Intel Xeon).", "r²SCAN DFPT permittivity and Born charges with their ground state (28 atoms, 36 k-points): 3.6 min on 16 vCPUs (Intel Xeon).", "pydefect, image-charge correction: 1 s on 4 vCPUs (AMD EPYC).", "HSE06 ΔSCF core-level binding energy from a ground state and a spin-polarised core-hole run, 2 runs (56 atoms, 9 k-points): 8.6 to 22 min each on 16 vCPUs.", "r²SCAN single point (28 atoms, 18 k-points): 9 s on 4 vCPUs (Intel Xeon).", "r²SCAN ΔSCF core-level binding energy from a ground state and a spin-polarised core-hole run, 2 runs (56 atoms, 9 k-points): 25 to 39 s each on 16 vCPUs (AMD EPYC).", "Together these used 9.7 vCPU-hours."]}}